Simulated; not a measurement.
{"formula": "V10Fe", "space_group": "C2/m", "property": "relaxed structure and formation energy", "method": {"name": "r²SCAN", "program": "dft", "known_error": "On magnetic metals in our tests, it missed measured formation enthalpies by 0.08 eV per atom and volumes by 2% on average. Its competing phases and elements may have used any of our builds. Put on one zero, their energies agreed within 0.13 meV per atom in nine of ten, but about one magnetic run in fifty ended in another state."}, "notes": ["A learned potential took the relaxation's first steps, and DFT finished it. No distortion of lower symmetry was looked for, except any that an order of spins or orbitals brings, so the crystal may be unstable against one.", "The hull is built from a list of measured and predicted phases of these elements, in the same method. Most of those were relaxed by a learned potential and then loosely by DFT, which in a few left the potential's cell as it was.", "In our tests the cohesive energies of 22 transition metals missed by 0.4 eV per atom on average, and a compound carries its elements' errors in proportion.", "The states at the Fermi level are averaged over about 0.1 eV.", "A label such as V1 counts that element's sites, in the structure's order.", "The formation energy is relative to bcc V and ferromagnetic bcc Fe.", "Our list of phases has no other structure of this formula, so none was compared.", "r²SCAN puts the magnetic metals Cr, Fe and Co too low in energy beside many of their compounds, so one that has been made can seem unstable, most of all where that element is among its competing phases. In our tests, the formation energies of CoSb, Co₂P, Zr₂Co, HfCo₂, FeGe, FeSi and Cr₃Si lay about 0.1 to 0.2 eV per atom above measured ones, but those of Pt's alloys with Cr or Fe (CrPt₃, FePt, FePt₃ and Fe₃Pt) lay about as far below.", "r²SCAN can give a metal moments that are too large, or that the real one lacks, and can choose the wrong order."], "structure": {"cell": {"a": 12.139, "b": 4.232, "c": 6.399, "beta": 119.4}, "sites": [["V", "4i", 0.0898, 0, 0.4466], ["V", "4i", 0.1821, 0, 0.9106], ["V", "4i", 0.2764, 0, 0.3684], ["V", "4i", 0.3662, 0, 0.8222], ["V", "4i", 0.4528, 0, 0.275], ["Fe", "2a", 0, 0, 0]], "relaxed_in": "r²SCAN", "before_relaxation": {"source": "a guess, made by putting other elements into another crystal's structure, and relaxing or resizing it with learned potentials", "space_group": "C2/m", "cell": {"a": 12.247, "b": 4.152, "c": 6.464, "beta": 120.33}, "sites": [["V", "4i", 0.0905, 0, 0.4456], ["V", "4i", 0.1792, 0, 0.9121], ["V", "4i", 0.2754, 0, 0.3668], ["V", "4i", 0.3672, 0, 0.8235], ["V", "4i", 0.4534, 0, 0.2758], ["Fe", "2a", 0, 0, 0]]}}, "values": {"formation_energy_eV_per_atom": -0.032, "energy_above_hull_meV_per_atom": 5, "cohesive_energy_eV_per_atom": 4.7, "band_gap_eV": 0.0, "states_at_fermi_level_per_eV_per_atom": 1.12, "unenhanced_sommerfeld_coefficient_mJ_per_K2_per_mol_of_atoms": 2.65, "density_g_per_cm3": 6.55, "volume_Å3_per_atom": 13.02, "magnetic_order": "ferrimagnetic", "kind_of_order_is_decided_in_this_method": true, "net_moment_μB_per_formula_unit": 1.58, "dimensions_of_bonding": 3, "is_polar": false, "nearest_neighbours_Å": {"V–V": 2.49, "V–Fe": 2.51}, "neighbours": {"V1": "1 Fe at 2.51 Å and 13 V (7 at 2.55 to 2.61 and 6 at 2.94 to 3.02 Å)", "V2": "1 Fe at 2.54 Å and 13 V (7 at 2.56 to 2.61 and 6 at 2.95 to 2.97 Å)", "V3": "13 V (8 at 2.49 to 2.62 and 5 at 2.94 to 2.97 Å) and 1 Fe at 3.01 Å", "V4": "12 V at 2.55 to 3.02 Å and 2 Fe at 2.57 Å", "V5": "12 V (8 at 2.49 to 2.58 and 4 at 2.94 to 2.97 Å) and 2 Fe at 2.98 Å", "Fe": "14 V (8 at 2.51 to 2.57 and 6 at 2.98 to 3.01 Å)"}, "lowest_mixture_of_other_formulas": [{"formula": "V17Fe", "space_group": "Cmmm", "share_of_atoms": 0.818, "formation_energy_eV_per_atom": -0.027, "structure_is_from": "our own calculations"}, {"formula": "V3Fe", "space_group": "P4/mmm", "share_of_atoms": 0.182, "formation_energy_eV_per_atom": -0.085, "structure_is_by_analogy": true}], "energy_above_that_mixture_meV_per_atom": 5}, "notes_on_the_results": {"notes": ["The relaxed crystal is itself among the listed phases, one built by analogy with a form of V₈Mn₂Fe."]}, "run_times": {"relaxation_and_ground_state": ["The learned potential PET-OMat, first guess at the structure, which DFT may not use (11 atoms): 12 s on 4 vCPUs (AMD EPYC).", "r²SCAN single point (11 atoms, 72 k-points, spin-polarised): 2.9 min on 4 vCPUs (AMD EPYC).", "r²SCAN single point (11 atoms, 270 k-points, spin-polarised, light settings): 2.3 min on 16 vCPUs (AMD EPYC).", "r²SCAN relaxation, 6 runs: from 15 s (11 atoms, 270 k-points, 7 steps) to 1.8 min (22 atoms, 320 k-points, spin-polarised, 4 steps) on 16 vCPUs (AMD EPYC), summing to 5.2 min.", "r²SCAN single point (11 atoms, 300 k-points, light settings): 13 s on 4 vCPUs (AMD EPYC).", "r²SCAN single point, 57 runs: from 7 s (11 atoms, 640 k-points) to 70 s (22 atoms, 320 k-points, spin-polarised) on 16 vCPUs, summing to 25 min.", "r²SCAN single point with band energies (11 atoms, 640 k-points, bands at 414 k-points, spin-polarised): 46 s on 16 vCPUs (AMD EPYC).", "Together these used 9.1 vCPU-hours."]}}